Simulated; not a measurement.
{"formula": "RbNdMo2O8", "space_group": "Pbcn", "property": "band gap under pressure", "method": {"name": "r²SCAN, from cells of slightly less and more volume with the shape and atoms relaxed, at 0 K", "program": "our DFT code", "known_error": "In our tests of r²SCAN on nine mostly stiff crystals without moments, the gap's dE/d ln V was on average 1.0 eV from the measured one and its dE/dP 7 meV per GPa, though a soft crystal's error per GPa can be many times that; none of those tests used our PAW files with 4f in the core."}, "notes": ["With 4f held in the core, the band edges are those of the other electrons, and the real crystal may have a 4f level between them.", "The remaining notes are on the crystal's structure and ground state.", "Nd is calculated as trivalent, with its 4f electrons held in the core, so their moment and levels are left out. Its PAW file is pslibrary's, regenerated with an added f projector that was set by agreement with VASP.", "The gap in r²SCAN is usually too narrow, but the 4f levels that are left out, above all Pr's and Tb's, can really lie inside a wide gap, and make the real one narrower still."], "caution": "Some of these results are doubtful; see the notes after them.", "values": {"gap_slope_with_pressure_meV_per_GPa": -13.8, "gap_slope_with_log_volume_eV": 0.38, "least_direct_gap_slope_with_log_volume_eV": 0.38, "hydrostatic_bulk_modulus_GPa": 27.8}, "structure": {"cell": {"a": 5.184, "b": 19.056, "c": 8.261}, "sites": [["Rb", "4c", 0, 0.2299, 0.25], ["Nd", "4c", 0, 0.9933, 0.25], ["Mo", "8d", 0.0197, 0.3995, 0.5158], ["O", "8d", 0.1034, 0.3156, 0.9748], ["O", "8d", 0.2348, 0.4091, 0.683], ["O", "8d", 0.2205, 0.4015, 0.3431], ["O", "8d", 0.2452, 0.4629, 0.0011]], "relaxed_in": "r²SCAN", "starting_structure": "a measured one from the Crystallography Open Database"}, "ground_state": {"method": "r²SCAN", "program": "our DFT code", "energy_above_hull_meV_per_atom": 0, "band_gap_eV": 4.07, "magnetic_order_without_4f_moments": "none"}, "notes_on_the_results": {"notes": ["With 2% less and more volume (steps of 0.02 in ln V), and the shape and atoms relaxed, the pressure changes by +0.59 and −0.52 GPa, which is a bulk modulus of 27.8 GPa. Each 1% of volume changes a by 0.10%, b by 0.77% and c by 0.13%.", "The r²SCAN gap changes by −8 meV when squeezed and by +7 meV when stretched, so dE/d ln V is 0.38 eV and dE/dP is −13.8 meV per GPa.", "The gap stays direct, so the least direct gap has nearly the same slope.", "A slope of under 1 eV in the volume is within the method's error, so even its sign is unsure."]}, "run_times": {"this_property": ["Our DFT code, r²SCAN relaxation in a fixed cell, 6 runs (48 atoms, 48 k-points): from 49 s (4 steps) to 2.0 min (5 steps) on 16 vCPUs, summing to 8.1 min.", "Our DFT code, r²SCAN single point with band energies, 3 runs (48 atoms, 12 k-points): from 31 s (bands at 24 k-points) to 33 s (bands at 31 k-points) on 16 vCPUs (Intel Xeon), summing to 96 s.", "Together these used 2.6 vCPU-hours."]}}